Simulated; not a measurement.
{"formula": "Ti3GeN", "space_group": "Cmcm", "property": "electron–phonon coupling and superconductivity", "method": {"name": "Harmonic phonons and their coupling to the electrons by linear response in r²SCAN, without spin–orbit coupling, and then the isotropic Eliashberg equations, with an assumed μ* of 0.13, the conventional value (arXiv:cond-mat/9604124), which we take at the phonons' root mean square energy", "program": "dft", "known_error": "In our tests on 39 superconductors it gave 0.3 to 5.5 times the measured transition temperature, and typically 1.3 times, on 20 its λ was typically 1.5 times the value inferred from experiment, and a few metals that hardly superconduct, or don't, got transitions of up to 12 K."}, "notes": ["The mesh of phonons stands for a supercell 12 Å wide. The electrons' smearing of 0.4 eV, with which the phonons were calculated, can hide a weak charge-density wave. For the sums over the Fermi surface, the phonons and their coupling were interpolated onto a much denser mesh.", "With an eighth of the points on the mesh for the Fermi surface, λ comes out within 1%. The full mesh's density of states is within 3% of the converged one. The phonons' own mesh wasn't refined. At q = (0, 0, 0.5), q = (0, 1, 0.5) and q = (0.5, 0.5, 0) in the reciprocal axes of the cell that is given, where a distortion would double the primitive cell, the phonons are merely interpolated, so an instability there could be missed.", "A transition temperature of zero means that none was found down to 0.1 K."], "values": {"electron_phonon_coupling_lambda": 0.33, "lambda_by_the_element_that_moves": {"Ti": 0.22, "Ge": 0.08, "N": 0.03}, "three_lowest_branches_share_of_lambda_percent": 15, "most_strongly_coupled_share_of_the_zone_that_gives_half_of_lambda_percent": 38, "superconducting_temperature_K": 0.0, "superconducting_temperature_at_other_mu_star_K": {"0.10": 0.29, "0.16": 0}, "superconducting_temperature_anisotropic_K": 0.0, "sommerfeld_coefficient_with_phonon_enhancement_mJ_per_K2_per_mol_of_formula_units": 7.2, "states_of_both_spins_at_fermi_level_per_eV_per_atom": 0.46, "plasma_energy_eV": 3.3, "root_mean_square_fermi_speed_1e6_m_per_s": 0.34, "coupling_weighted_logarithmic_mean_phonon_energy_meV": 28, "coupling_weighted_root_mean_square_phonon_energy_meV": 34, "lambda_times_mean_square_phonon_energy_meV2": 370, "phonon_energy_below_which_half_of_lambda_lies_meV": 30, "highest_phonon_energy_meV": 74}, "structure": {"cell": {"a": 3.17, "b": 10.455, "c": 8.065}, "sites": [["Ti", "4c", 0, 0.049, 0.25], ["Ti", "8f", 0, 0.373, 0.0479], ["Ge", "4c", 0, 0.7459, 0.25], ["N", "4a", 0, 0, 0]], "relaxed_in": "r²SCAN", "starting_structure": "a calculated one, made by putting other elements into a structure from the Materials Project or the Crystallography Open Database and relaxing it with the learned potential PET-OMat"}, "ground_state": {"method": "r²SCAN", "program": "dft", "energy_above_hull_meV_per_atom": 0, "magnetic_order": "none"}, "run_times": {"this_property": ["r²SCAN single point, 2 runs (10 atoms): 7 s (80 k-points) and 51 s (648 k-points) on 4 vCPUs (AMD EPYC).", "r²SCAN relaxation (10 atoms, 288 k-points, 3 steps): 30 s on 4 vCPUs (Intel Xeon Platinum 8259CL).", "r²SCAN DFPT electron–phonon coupling with its ground state, Boltzmann resistivity and Eliashberg equations (10 atoms, 324 k-points, 12-point q-mesh, 6,144-point fine k- and q-mesh): 2.9 h on 60 vCPUs (Intel Xeon).", "Together these used 173 vCPU-hours."]}}